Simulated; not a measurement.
{"formula": "Y4Rh2CuGa", "space_group": "P4/mmm", "property": "plasma frequency and Fermi velocity", "method": {"name": "r²SCAN", "program": "The DFT code and BoltzTraP2 26.3.1", "known_error": "In our tests on 28 metals, its plasma frequencies missed the measured ones by 13% in the median and were mostly too high, most of all in the magnets Fe and FeSn, at 1.7 and 2.6 times the measured."}, "notes": ["BoltzTraP2 interpolated the bands from 770 irreducible k-points. The sums over the Fermi surface are at 300 K, without spin–orbit coupling. The plasma frequency is Drude's, unscreened. All electrons are taken to have one mean free path λ, which isn't calculated. Correlations that make electrons heavier are left out."], "values": {"plasma_frequency_eV": 4.84, "rms_fermi_velocity_1e5_m_per_s": 5.62, "resistivity_times_mean_free_path_1e-16_ohm_m2": 12.2, "lowest_plasma_frequency_eV": 4.7, "highest_plasma_frequency_eV": 4.91, "resistivity_times_mean_free_path_along_best_axis_1e-16_ohm_m2": 11.7, "resistivity_times_mean_free_path_along_worst_axis_1e-16_ohm_m2": 13.1}, "structure": {"cell": {"a": 4.895, "c": 6.97}, "sites": [["Y", "4i", 0, 0.5, 0.2548], ["Rh", "1a", 0, 0, 0], ["Rh", "1d", 0.5, 0.5, 0.5], ["Cu", "1b", 0, 0, 0.5], ["Ga", "1c", 0.5, 0.5, 0]], "relaxed_in": "r²SCAN", "starting_structure": "a calculated one from the Open Quantum Materials Database"}, "ground_state": {"method": "r²SCAN", "program": "dft", "energy_above_hull_meV_per_atom": 68, "magnetic_order": "none"}, "notes_on_the_results": {"notes": ["The plasma frequency is 4.91 eV in the ab plane and 4.70 along c, with a root mean square of 4.84. On their own k-mesh, these sums have 0.59 states per eV and atom at the Fermi level.", "The resistivity times λ is 11.7 × 10⁻¹⁶ Ω m² in the ab plane and 13.1 along c, with a harmonic mean of 12.2."]}, "run_times": {"this_property": ["r²SCAN single point with band energies, 2 runs (8 atoms, 256 k-points): 14 s (bands at 60 k-points) and 22 s (bands at 126 k-points) on 4 vCPUs (AMD EPYC).", "r²SCAN single point with band energies, 5 runs (8 atoms, 256 k-points): from 11 s (bands at 320 k-points) to 19 s (bands at 770 k-points) on 16 vCPUs (AMD EPYC), summing to 64 s.", "BoltzTraP2, band interpolation and Boltzmann transport, 4 runs (8 atoms, 5 bands): from 5 s (312 irreducible k-points) to 10 s (770 irreducible k-points) on 4 vCPUs (AMD EPYC), summing to 28 s.", "Together these used 21 vCPU-minutes."]}}